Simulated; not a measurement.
{"formula": "La2Co2Ag", "space_group": "Cmmm", "property": "relaxed structure and formation energy", "method": {"name": "r²SCAN", "program": "dft", "known_error": "On magnetic metals in our tests, it missed measured formation enthalpies by 0.08 eV per atom and volumes by 2% on average. Its competing phases and elements may have used any of our builds. Put on one zero, their energies agreed within 0.13 meV per atom in nine of ten, but about one magnetic run in fifty ended in another state."}, "notes": ["A learned potential took the relaxation's first steps, and DFT finished it. No distortion of lower symmetry was looked for, except any that an order of spins or orbitals brings, so the crystal may be unstable against one.", "The hull is built from a list of measured and predicted phases of these elements, in the same method. Most of those were relaxed by a learned potential and then loosely by DFT, which in a few left the potential's cell as it was.", "In our tests the cohesive energies of 22 transition metals missed by 0.4 eV per atom on average, and a compound carries its elements' errors in proportion.", "The states at the Fermi level are averaged over about 0.1 eV.", "The formation energy is relative to double hcp La, ferromagnetic fcc Co (lower in r²SCAN than its usual form) and fcc Ag.", "Our list of phases has no other structure of this formula, so none was compared.", "r²SCAN puts the magnetic metals Cr, Fe and Co too low in energy beside many of their compounds, so one that has been made can seem unstable, most of all where that element is among its competing phases. In our tests, the formation energies of CoSb, Co₂P, Zr₂Co, HfCo₂, FeGe, FeSi and Cr₃Si lay about 0.1 to 0.2 eV per atom above measured ones, but those of Pt's alloys with Cr or Fe (CrPt₃, FePt, FePt₃ and Fe₃Pt) lay about as far below.", "r²SCAN can give a metal moments that are too large, or that the real one lacks, and can choose the wrong order."], "values": {"formation_energy_eV_per_atom": -0.087, "energy_above_hull_meV_per_atom": 49, "cohesive_energy_eV_per_atom": 4.12, "band_gap_eV": 0.0, "states_at_fermi_level_per_eV_per_atom": 0.54, "unenhanced_sommerfeld_coefficient_mJ_per_K2_per_mol_of_atoms": 1.27, "density_g_per_cm3": 7.36, "volume_Å3_per_atom": 22.72, "magnetic_order": "antiferromagnetic", "kind_of_order_is_decided_in_this_method": true, "net_moment_μB_per_formula_unit": 0.0, "dimensions_of_bonding": 3, "is_polar": false, "nearest_neighbours_Å": {"Co–Co": 2.25, "Co–Ag": 3.01, "La–Co": 3.01}, "neighbours": {"La": "6 Co (2 at 3.01 and 4 at 3.05 Å), 4 Ag at 3.39 Å and 7 La at 3.73 to 4.06 Å", "Co": "2 Co at 2.25 Å (123° apart), 6 La (2 at 3.01 and 4 at 3.05 Å) and 1 Ag at 3.01 Å", "Ag": "2 Co at 3.01 Å (180° apart) and 8 La at 3.39 Å"}, "shortest_distances_of_other_pairs_Å": {"Ag–Ag": 3.94}, "lowest_mixture_of_other_formulas": [{"formula": "LaCo3", "space_group": "R-3m", "share_of_atoms": 0.4, "formation_energy_eV_per_atom": -0.036, "structure_is_from": "Alexandria"}, {"formula": "LaAg", "space_group": "Pnma", "share_of_atoms": 0.4, "formation_energy_eV_per_atom": -0.268, "structure_is_by_analogy": true}, {"formula": "LaCo", "space_group": "P6_3/mmc", "share_of_atoms": 0.2, "formation_energy_eV_per_atom": -0.07, "structure_is_from": "our own calculations"}], "energy_above_that_mixture_meV_per_atom": 49}, "structure": {"cell": {"a": 3.945, "b": 14.193, "c": 4.057}, "sites": [["La", "4i", 0, 0.1316, 0], ["Co", "4j", 0, 0.2879, 0.5], ["Ag", "2c", 0.5, 0, 0.5]], "relaxed_in": "r²SCAN", "before_relaxation": {"source": "a calculated one from the Alexandria database", "space_group": "Cmmm", "cell": {"a": 3.982, "b": 14.094, "c": 4.005}, "sites": [["La", "4i", 0, 0.1337, 0], ["Co", "4j", 0, 0.2896, 0.5], ["Ag", "2c", 0.5, 0, 0.5]]}}, "notes_on_the_results": {"notes": ["The relaxed crystal is itself among the listed phases, one from Alexandria."]}, "run_times": {"relaxation_and_ground_state": ["The learned potential PET-OMat, first guess at the structure, which DFT may not use (5 atoms): 9 s on 4 vCPUs (Intel Xeon).", "r²SCAN single point, 15 runs: from 8 s (5 atoms, 120 k-points, spin-polarised) to 4.0 min (10 atoms, 240 k-points, spin-polarised, light settings) on 4 vCPUs, summing to 12 min.", "r²SCAN single point, 3 runs (10 atoms, spin-polarised, light settings): from 14 s (200 k-points) to 25 s (240 k-points) on 16 vCPUs (AMD EPYC), summing to 56 s.", "r²SCAN relaxation (5 atoms, 336 k-points, spin-polarised, 6 steps): 40 s on 4 vCPUs (Intel Xeon 6975P-C).", "r²SCAN relaxation (10 atoms, 400 k-points, spin-polarised, 5 steps): 49 s on 16 vCPUs (AMD EPYC).", "r²SCAN single point (10 atoms, 200 k-points, spin-polarised, light settings): 3.4 min on 4 vCPUs (Intel Xeon Platinum 8375C).", "r²SCAN single point with band energies (10 atoms, 400 k-points, bands at 168 k-points, spin-polarised): 91 s on 4 vCPUs (AMD EPYC 9R45).", "Together these used 1.7 vCPU-hours."]}}